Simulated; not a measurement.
{"formula": "MnCO3", "space_group": "R-3c", "property": "relaxed structure and ground state", "method": {"name": "PBE", "program": "dft", "in_general": "The crystal is relaxed with density functional theory in a plane-wave PAW code, using PBE, a GGA functional, with spin. DFT starts from a learned potential's guess (PET-MAD or PET-OMat) where that lies near the starting structure, and from the starting structure too where the guess goes far. A few collinear magnetic orders are tried wherever a moment survives, and the relaxation keeps the starting symmetry unless such an order lowers it. All this is at 0 K, for perfectly ordered crystals, without zero-point energy, spin–orbit coupling, a Hubbard U or long-range dispersion forces."}, "values": {"volume_Å3_per_atom": 10.58, "density_g_per_cm3": 3.61, "formation_energy_eV_per_atom": -1.415, "band_gap_eV": 2.46, "least_direct_gap_eV": 2.49, "magnetic_order": "antiferromagnetic", "net_spin_moment_μB_per_formula_unit": 0.0, "largest_atomic_spin_moment_μB": 4.2}, "structure": {"cell": {"a": 4.81, "c": 15.847}, "sites": [["Mn", "6b", 0, 0, 0], ["C", "6a", 0, 0, 0.25], ["O", "18e", 0.2695, 0, 0.25]], "relaxed_in": "PBE", "starting_structure": "a measured one from the Crystallography Open Database", "before_relaxation": {"space_group": "R-3c", "cell": {"a": 4.773, "c": 15.642}, "sites": [["Mn", "6b", 0, 0, 0], ["C", "6a", 0, 0, 0.25], ["O", "18e", 0.2695, 0, 0.25]]}}, "measured": ["Measured at an unlisted temperature: a = 4.773 Å and c = 15.642 Å (Maslen et al., Acta Crystallographica B, 1995; COD 2101387). The relaxed volume is 2.9% larger. In the measured cell, the relaxed fractional coordinates put every atom within 0.01 Å of its measured place."], "notes_on_the_results": {"notes": ["Relaxed MnCO₃: space group R-3c, 10 atoms in the primitive cell, 10.58 Å³ per atom, 3.61 g/cm³", "Neighbours: Mn has 6 O at 2.21 Å [MnO₆ octahedron]. C has 3 O at 1.30 Å. O has 1 C at 1.30 Å and 2 Mn at 2.21 Å. The shortest Mn–Mn distance is 3.83 Å.", "Formation energy: −1.415 eV per atom, from α-Mn (space group I-43m, taken as ferrimagnetic, unlike the real metal), graphite (space group P6_3/mmc) and O₂ molecules.", "Magnetism: antiferromagnetic, with no net moment. Spins are opposed in all of the Mn–Mn pairs at 3.83 Å and in none at 4.81 Å. The spins form alternating (001) layers, 2.6 Å apart. The moments within atomic spheres, whose radii are about 0.4 of each atom's shortest bond and so grow with it, are Mn ±4.20 μB.", "This is the lowest state found from six collinear starts. On the structure relaxed from parallel spins, rougher runs with fewer k-points give the states these energies in meV per Mn, by the share of Mn–Mn pairs that are opposed: this order (all at 3.83 Å and none at 4.81 Å), −35; 2/3 at 3.83 Å and 2/3 at 4.81 Å, −24; half at 3.83 Å and 2/3 at 4.81 Å, −22; 1/3 at 3.83 Å and 2/3 at 4.81 Å, −19.3; parallel, 0. With the full k-points, and relaxed only where that promised a gain, this state lies 35 meV per Mn below parallel spins. Relaxing this order promised next to no gain, so its structure is the one to which the parallel start relaxed. The list leaves out further states, from −18.1 up.", "Band gap (PBE): 2.46 eV, indirect, from the zone-boundary point k = (0.5, 0, 0.5) to the zone-boundary point k = (0, 0, 1.5). The least direct gap is 2.49 eV, at the zone-boundary point k = (0, 0, 1.5). Here k is in the reciprocal axes of the conventional cell."]}, "run_times": {"this_calculation": ["PBE single point, 9 runs (spin-polarised): from 4 s (10 atoms, 4×4×4 k-mesh, light settings) to 24 s (10 atoms, 432 k-points) on 4 vCPUs (Intel Xeon), summing to 99 s.", "PBE relaxation (10 atoms, 108 k-points, spin-polarised, 5 steps): 27 s on 4 vCPUs (Intel Xeon).", "PBE single point with band energies (10 atoms, 432 k-points, bands at 140 k-points, spin-polarised): 9 s on 16 vCPUs (Intel Xeon).", "PBE single point with band energies (10 atoms, 432 k-points, bands at 51 k-points, spin-polarised): 25 s on 4 vCPUs (Intel Xeon).", "Together these used 12 vCPU-minutes."]}}